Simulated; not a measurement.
{"formula": "Pt2IrTe6", "space_group": "C2/m", "property": "one free layer's structure and bands, and the energy to peel it off the crystal", "method": {"name": "r²SCAN+rVV10", "program": "dft", "known_error": "In our tests its exfoliation energies lay within the wide scatter of measurements for three crystals and 35% under the one measurement for a fourth, and of gapless layers only graphene has been compared, whose work function it put 0.3 eV too low."}, "notes": ["Energies are for each Å² that the layer has in the crystal.", "The layer's values leave out spin–orbit coupling.", "The shortest contact between the crystal's layers is Te–Te.", "The layer was relaxed with about 14 Å of vacuum between its images, keeping its symmetry, and wasn't tested for distortions or unstable vibrations. Its cell is converged to about 0.3% by its stress, with any steps made between relaxations in fixed cells.", "The space group and the ground state are the bulk crystal's, as are the sizes of the errors in the later notes, though their warnings about the method hold for the layer too."], "caution": "Some of these results are doubtful; see the notes after them.", "values": {"exfoliation_energy_meV_per_Å2": 28.8, "exfoliation_energy_meV_per_atom": 131, "exfoliation_energy_from_a_better_stacking_meV_per_Å2": 38.8, "layer_band_gap_eV": 0.0, "layer_states_at_fermi_level_per_eV_per_atom": 0.4, "layer_work_function_eV": 5.06, "layer_magnetic_order": "none", "layer_thickness_between_outermost_nuclei_Å": 2.91, "layer_strain_when_freed_percent": {"least": -2.0, "greatest": -1.4}, "layer_spacing_in_the_crystal_Å": 5.91, "shortest_contact_between_layers_Å": 3.81}, "structure": {"free_layer": {"layer_group_in_its_standard_setting": "c2/m11", "cell": {"a": 3.889, "b": 10.328, "gamma": 100.85}, "columns": ["element", "x", "y", "height_Å"], "atoms": [["Pt", 0.3333, 0.6666, -0.002], ["Pt", 0.6667, 0.3334, 0.002], ["Ir", 0.0, 0.0, 0.0], ["Te", 0.2215, 0.4431, -1.455], ["Te", 0.8903, 0.7807, -1.438], ["Te", 0.5553, 0.1106, -1.436], ["Te", 0.4447, 0.8894, 1.436], ["Te", 0.1097, 0.2193, 1.438], ["Te", 0.7784, 0.5569, 1.455]], "relaxed_in": "r²SCAN+rVV10"}, "bulk_crystal": {"cell": {"a": 12.007, "b": 3.968, "c": 10.983, "beta": 112.68}, "sites": [["Pt", "4i", 0.3334, 0, 0.6665], ["Ir", "2a", 0, 0, 0], ["Te", "4i", 0.005, 0, 0.2427], ["Te", "4i", 0.3283, 0, 0.4192], ["Te", "4i", 0.3409, 0, 0.9142]], "relaxed_in": "r²SCAN+rVV10", "starting_structure": "a calculated one from the Alexandria database"}}, "ground_state": {"method": "r²SCAN+rVV10", "program": "dft", "energy_above_hull_meV_per_atom": 57, "magnetic_order": "none"}, "notes_on_the_results": {"notes": ["By an estimate from runs of rigid layers, the crystal would gain 10.0 meV/Å² by sliding its layers to another stacking.", "The remaining notes are on the crystal's structure and ground state.", "The crystal lies 57 meV per atom above another structure of this formula, one built by analogy with a form of PdPt₂Te₆, in space group P-31m."]}, "run_times": {"this_property": ["r²SCAN+rVV10 single point, 16 runs (9 atoms): from 18 s (84 k-points, cell with vacuum) to 68 s (924 k-points) on 16 vCPUs, summing to 12 min.", "r²SCAN+rVV10 relaxation in a fixed cell, 4 runs (9 atoms, 84 k-points, cell with vacuum): from 27 s (4 steps) to 30 s (6 steps) on 16 vCPUs (Intel Xeon), summing to 1.9 min.", "r²SCAN+rVV10 single point with band energies (9 atoms, 84 k-points, bands at 96 k-points, cell with vacuum): 45 s on 16 vCPUs (Intel Xeon).", "Together these used 4.0 vCPU-hours."]}}